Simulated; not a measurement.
{"formula": "BiSeI", "space_group": "Pnma", "property": "an insulator's quasiparticle gap, as photoemission measures it", "method": {"name": "G₀W₀, starting from the crystal as relaxed in r²SCAN+rVV10", "program": "dft", "settings": {"start": "PBE"}, "as_run": ["G₀W₀ from PBE, by the DFT code, on the structure that r²SCAN+rVV10 relaxed in the DFT code, with the screening's full dependence on frequency and without spin–orbit coupling or phonons."], "by_quantity": ["band gap, least direct gap: G₀W₀ from PBE"], "in_general": "One step of many-body perturbation theory corrects a starting functional's band edges for screened exchange and correlation. Excitons, phonons and spin–orbit coupling, which usually lower absorption edges, are left out. Started from r²SCAN it averaged 0.1 eV above 24 simple solids' measured gaps, and started from HSE06 0.3, scattering by 0.2. From r²SCAN, shallow filled d levels left gaps too narrow, by 1.4 eV in CuCl and 0.5 in ZnO, probably partly because our basis is incomplete. The DFT code calculates the quasiparticle levels. Our own scripts extrapolate them in plane waves and k-points, interpolate the corrections onto the crystal's denser bands, and for heavy atoms may estimate spin–orbit coupling from its effect in r²SCAN.", "caveats": ["One step of GW depends on its start. From PBE it usually leaves gaps too narrow, most with shallow filled d levels, or where it more than doubles PBE's gap."]}, "notes": ["G₀W₀ from PBE, by the DFT code, on the structure that r²SCAN+rVV10 relaxed in the DFT code, with the screening's full dependence on frequency and without spin–orbit coupling or phonons."], "caution": "Some of these results are doubtful; see the notes after them.", "structure": {"cell": {"a": 8.795, "b": 4.226, "c": 10.663}, "sites": [["Bi", "4c", 0.1256, 0.25, 0.1285], ["Se", "4c", 0.3313, 0.25, 0.4511], ["I", "4c", 0.0152, 0.25, 0.6735]], "relaxed_in": "r²SCAN+rVV10", "starting_structure": "a measured one from the Crystallography Open Database"}, "values": {"band_gap_by_G₀W₀_from_PBE_in_eV": 2.16, "least_direct_gap_by_G₀W₀_from_PBE_in_eV": 2.18, "excess_of_the_least_direct_gap_over_the_band_gap_by_G₀W₀_from_PBE_in_eV": 0.02}, "notes_on_the_results": {"notes": ["Band gap by G₀W₀: 2.16 eV, indirect, from a point near k = (0.01, 0, 0.42) to a point near k = (0.3, 0.01, 0.38). At their nearest, the two edges' k-points lie 0.21 Å⁻¹ apart. The least direct gap is 2.18 eV, at a point near k = (0.28, 0, 0.36). Other k-points, in another valley or along a flat band, lie so near an edge in energy that whether the gap is direct is too close to tell. Taken at face value, the valence band is 0.01 eV lower at a point near k = (0.33, 0, 0.22) than at a point near k = (0.01, 0, 0.42). Here k is in the reciprocal axes of the conventional cell.", "In PBE, G₀W₀'s two edge states lie 1.52 eV apart. With bare exact exchange in place of PBE's exchange and correlation they would lie 6.9 eV apart, so screening takes back 4.7 eV. The quasiparticles' weights Z are 0.74 at the top and 0.78 at the bottom.", "Convergence: 20 k-points, with the screening and the empty bands cut off at 100 eV, give an unconverged 2.12 eV. Extrapolating the mesh, from 6 and 20 points, changes that by −0.03 eV. Extrapolating the basis, by runs with harder PAW files and cutoffs of up to 260 eV on a coarser mesh, and by a remainder that is fitted to higher cutoffs in small cells, changes it by +0.07 eV. An edge lies between the mesh's points, where the correction is interpolated. The numerical error is about ±0.07 eV, mostly from the basis.", "Spin–orbit coupling narrows r²SCAN's gap by 0.73 eV."], "on_the_method": {"caveats": ["An edge lies between the mesh's points, where the correction is interpolated. The numerical error is about ±0.07 eV, mostly from the basis."], "uncertainty_of_the_calculation": {"band gap": "0.07 eV"}}}, "run_times": {"this_calculation": ["G₀W₀@PBE quasiparticle energies with their ground state, 3 runs (12 atoms): from 2.2 min (2 k-points, 996 bands, 100 eV screening cutoff) to 7.3 min (6 k-points, 996 bands, 100 eV screening cutoff) on 4 vCPUs (AMD EPYC), summing to 13 min.", "G₀W₀@PBE quasiparticle energies with their ground state, 3 runs (12 atoms): from 4.4 min (2 k-points, 2,019 bands, 165 eV screening cutoff) to 25 min (2 k-points, 3,885 bands, 260 eV screening cutoff) on 16 vCPUs (Intel Xeon), summing to 52 min.", "r²SCAN+rVV10 single point with band energies (12 atoms, 36 k-points, bands at 10 k-points): 18 s on 4 vCPUs (AMD EPYC).", "r²SCAN single point, 2 runs (12 atoms): 11 s (36 k-points) and 19 s (108 k-points) on 4 vCPUs (AMD EPYC).", "r²SCAN single point with band energies (12 atoms, 36 k-points, bands at 67 k-points): 10 s on 16 vCPUs (Intel Xeon).", "r²SCAN single point with band energies, 5 runs (12 atoms, 36 k-points): from 21 s (bands at 10 k-points) to 37 s (bands at 24 k-points) on 4 vCPUs (AMD EPYC), summing to 2.3 min.", "r²SCAN+SOC single point with band energies (12 atoms, 36 k-points, with a search for the band edges over many further k-points): 38 s on 16 vCPUs (AMD EPYC).", "Together these used 15 vCPU-hours."]}}